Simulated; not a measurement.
{"formula": "CaLaRhAu", "space_group": "Amm2", "property": "optical response and colour of a metal", "method": {"name": "r²SCAN", "program": "dft", "known_error": "In our tests on 21 metals, its reflectance near 633 nm missed the measured one by 4 percentage points in the median, but by 19 to 28 in copper, TiN and AuAl₂, and in an earlier test by 38 in VN."}, "notes": ["The spectrum is that of independent particles, without local fields or spin–orbit coupling. The free electrons' damping isn't calculated, but taken as 0.1 eV. The transitions between bands are smeared by 0.1 eV, and their lifetimes, which would smooth peaks and dips, are left out.", "A reflectance is a flat surface's at normal incidence, and the colour is that of its mirror reflection in daylight. They and ε are means over polarisations. The film is free-standing and has that mean ε, and the sunlight is AM1.5G. The sphere is far smaller than the wavelength, and a value for a range is a mean over photon energy.", "r²SCAN puts the filled d bands of Au too high, so any transitions from them begin too low, in a true metal by some tenths of an eV. r²SCAN misplaces the f levels of La, so the transitions from or to them are unreliable.", "The lowest plasmon is taken as the first energy at which ε₁ rises through zero with an ε₂ under 2, or under 5 if that zero is sharp. The strongest peak of energy loss can lie far higher. Over 8 eV ε₁ often grazes zero, so the plasmon can be many eV wide, and another zero could have counted. Its energy hasn't been tested against measurement."], "structure": {"cell": {"a": 4.226, "b": 4.009, "c": 11.547}, "sites": [["Ca", "2a", 0, 0, 0], ["La", "2b", 0.5, 0, 0.2797], ["Rh", "2a", 0, 0, 0.7302], ["Au", "2b", 0.5, 0, 0.5614]], "relaxed_in": "r²SCAN", "starting_structure": "a calculated one from the Alexandria database"}, "values": {"unscreened_plasma_energy_of_free_electrons_eV": 3.71, "least_unscreened_plasma_energy_over_polarisations_eV": 3.45, "polarisation_of_plasmon_and_onset": "along b", "lowest_plasmon_eV": 11.6, "interband_onset_eV": null, "reflectance_percent": {"450 nm": 51, "550 nm": 54, "633 nm": 56, "650 nm": 56}, "permittivity_at_633_nm": {"ε1": -2.4, "ε2": 20}, "interband_ε2": {"0.5 eV": 41, "0.75 eV": 17, "1 eV": 24, "1.25 eV": 31, "1.5 eV": 23, "2 eV": 19, "3 eV": 11, "5 eV": 5.7}, "plasmonic_quality_−ε1/ε2_at_633_nm": 0.12, "colour_CIELAB": {"L*": 78, "a*": 0, "b*": 3, "C*": 3}, "sunlight_absorbed_by_an_opaque_piece_percent": 44, "daylight_through_a_10_nm_film_percent": 25, "width_of_hyperbolic_range_eV": 0.0, "absorption_of_a_small_sphere_in_water_um2_per_um3": {"400 to 700 nm": 18, "700 to 1350 nm": 5.5}, "mean_interband_ε2_from_800_to_2500_nm": 26}, "ground_state": {"method": "r²SCAN", "program": "dft", "energy_above_hull_meV_per_atom": 54, "magnetic_order": "none"}, "notes_on_the_results": {"notes": ["The free electrons' plasma energy is 3.71 eV (3.6 along a, 4.1 along b and 3.4 along c). The plasmon is given for light polarised along b, where the crystal conducts best. That polarisation's ε₁ first rises through zero at 0.95 eV, but with an ε₂ of 15 that is too damped to count as a plasmon. The lowest zero that is sharp, or has little loss, is the plasmon at 11.60 eV.", "Up to 8 eV, the mean ε₂ of the transitions between bands has a local peak of 32 at 1.2 eV. For light polarised along b, the ε₂ of the transitions between bands is already over 1 at 0.3 eV, the lowest energy that is looked at, so no onset is given. A clear window, in which it stays under 1 just above the plasmon, is looked for only where the plasmon lies under 5 eV.", "At 633 nm, depending on the polarisation, it reflects 60% along a, 55% along b and 53% along c, a contrast of 8 points by the unrounded values.", "The absorption of a small sphere of it in water has no strong, clear peak between 0.5 and 5 eV, but rises to 74 μm² per μm³ by 5 eV. The sphere's plasmon needs ε₁ near −3.5 and a small ε₂.", "From 4.71 eV to 5.33 eV, ε₁ is negative for one polarisation and positive for another, and that is the widest of several such stretches. But to count as hyperbolic it has to be larger in size than ε₂ in both, and no such range is 0.05 eV wide. Within that stretch it comes nearest at 5.00 eV, where ε is −1.8 + 5.3i along a, −1.3 + 6.3i along b and 1.1 + 5.4i along c."]}, "run_times": {"this_property": ["r²SCAN single point with independent-particle optics (4 atoms, 648 k-points, 324-point k-mesh for the optics, 80 bands, k·p interpolation between the k-points): 55 s on 4 vCPUs (AMD EPYC)."]}}